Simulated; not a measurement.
{"material": "Au(111) on MoC(10−11) (tungsten carbide structure)", "family": "metal films on conducting carbides and nitrides", "design": {"metal": "Au(111)", "substrate": "MoC(10-11)"}, "interface": "Au(111) on MoC(10−11) (tungsten carbide structure)", "metal_structure": "fcc", "model": "A clean film on a clean face, at 0 K. It is strained to a common cell with at least six of its atoms to a layer, and never to a smaller one or a multiple of that, even where the two lattices match, so it usually meets the face at many different sites. The work of adhesion is the work to part them, or twice the metal's surface energy if that is less. The contact angle follows from it by the Young–Dupré equation.", "method": "r²SCAN+rVV10 with PAW at 450 eV, in the DFT code. The learned potential PET-MAD searched for the face's reconstruction and the film's placing, and DFT relaxed the lowest that it found, with the ceramic's lower half held and the film's outer layers rigid. There is no dipole correction. Each material's crystal and surface energy, and an insulator's band edges, were calculated once beforehand, and aren't among this design's timed runs.", "check_against_measurements": {"summary": "The work of adhesion was compared with published wetting, mostly read at second hand (Samsonov 1980, Xiao 1996, Nicholas 1998, Frage 2002, and others). Nearly all is of liquid drops, whose works were divided by 0.78, the median ratio of the liquids' measured tensions to the calculated surface energies. Only six pairs on these crystals were scored, too few for a verdict. Changes between Ag, Cu, Co and Ni on TiN were 0.89 J/m² off, against 1.68 for predicting none. The one change of substrate was 2.7 J/m² off, against a single doubtful angle for Co on ZrN, so the least change is supported only for a change of metal. On TiN and TiC, Ag, Cu, Co and Sn came out 0.5 to 1.2 J/m² too high. Pairs that reacted in the laboratory or were disputed were left out, though some are allowed here, such as Co on TiC. The angle was not scored, and the height is unchecked. Those six are all on the rock salt structure. Two that were found later, Cu on Mo₂C and Ag on Ti₂SnC, were missed by 0.1 and 0.2 J/m². The second was calculated to wet fully, so its value is just twice silver's surface energy. The other structures are unchecked, as are films of Sb, Bi and compounds.", "properties": {"work of adhesion": {"bar": "missed, with an error in a change of 1.30 J/m² where at most 0.45 was allowed, on 4 independent changes where 8 were needed", "least_change_taken_as_resolved": "1.5 J/m²"}}}, "caution": "Some of these results are doubtful; see the notes after them.", "work_of_adhesion_J_per_m2": 2.45, "work_to_part_J_per_m2": 2.96, "work_to_part_before_sides_relax_J_per_m2": 3.37, "work_to_part_by_PET_MAD_J_per_m2": 1.92, "given_back_as_sides_relax_J_per_m2": {"film": 0.25, "ceramic": 0.16}, "contact_angle_degrees": 0, "metal_surface_energy_J_per_m2": 1.22, "ceramic_surface_energy_mean_of_both_faces_J_per_m2": 3.87, "first_layer_above_highest_ceramic_atom_angstrom": 2.22, "first_layer_to_nearest_ceramic_atom": {"Au–C": {"least_angstrom": 2.29, "mean_angstrom": 2.9, "film_atoms": 12, "film_atoms_near_the_least": 3, "near_means_within_angstrom": 0.35}, "Au–Mo": {"least_angstrom": 2.7, "mean_angstrom": 2.78, "film_atoms": 12, "film_atoms_near_the_least": 12, "near_means_within_angstrom": 0.35}}, "in_the_top_angstrom_of_a_cell_of_the_bare_face": "1 Mo and 1 C", "area_angstrom2": 87.8, "film_principal_strains": [0.0145, -0.0095], "angle_as_laid_between_film_shortest_in_plane_bond_and_face_shortest_repeat_degrees": 18.7, "k_mesh": [5, 2, 1], "crystals": ["MoC is indexed in P-6m2, with a = 2.906 Å, c = 2.815 Å, as DFT relaxed it. It started from the Materials Project's entry mp-2305, which PET-MAD relaxed first."], "structure_relaxed_by_PET_MAD": {"cell_angstrom": [[-5.089, 2.712, 0.0], [-6.919, -13.56, 0.0], [0.0, 0.0, 28.318]], "elements": ["C", "C", "C", "C", "C", "C", "C", "C", "Mo", "Mo", "Mo", "Mo", "Mo", "Mo", "Mo", "Mo", "C", "C", "C", "C", "C", "C", "C", "C", "Mo", "Mo", "Mo", "Mo", "Mo", "Mo", "Mo", "Mo", "C", "C", "C", "C", "C", "C", "C", "C", "Mo", "Mo", "Mo", "Mo", "Mo", "Mo", "Mo", "Mo", "C", "C", "C", "C", "C", "C", "C", "C", "Mo", "Mo", "Mo", "Mo", "Mo", "Mo", "Mo", "Mo", "C", "C", "C", "C", "C", "C", "C", "C", "Mo", "Mo", "Mo", "Mo", "Mo", "Mo", "Mo", "Mo", "Au", "Au", "Au", "Au", "Au", "Au", "Au", "Au", "Au", "Au", "Au", "Au", "Au", "Au", "Au", "Au", "Au", "Au", "Au", "Au", "Au", "Au", "Au", "Au", "Au", "Au", "Au", "Au", "Au", "Au", "Au", "Au", "Au", "Au", "Au", "Au", "Au", "Au", "Au", "Au", "Au", "Au", "Au", "Au", "Au", "Au", "Au", "Au"], "positions_angstrom": [[-11.004, -10.462, 5.5], [-8.002, -7.75, 5.5], [-6.959, -10.462, 5.5], [-3.956, -7.75, 5.5], [-6.044, -2.326, 5.5], [-5.0, -5.038, 5.5], [-3.042, 0.386, 5.5], [-1.998, -2.326, 5.5], [-8.837, -9.628, 5.746], [-5.834, -6.916, 5.746], [-9.88, -6.916, 5.746], [-6.878, -4.204, 5.746], [-3.876, -1.492, 5.746], [-2.832, -4.204, 5.746], [-7.793, -12.341, 5.746], [-4.92, 1.22, 5.746], [-9.83, -8.454, 7.317], [-6.828, -5.742, 7.317], [-5.784, -8.454, 7.317], [-7.872, -3.03, 7.317], [-4.869, -0.317, 7.317], [-3.826, -3.03, 7.317], [-8.786, -11.166, 7.317], [-0.824, -0.317, 7.317], [-10.831, -10.396, 7.6], [-7.828, -7.683, 7.6], [-6.785, -10.396, 7.6], [-8.872, -4.971, 7.6], [-5.87, -2.259, 7.6], [-4.826, -4.971, 7.6], [-2.868, 0.453, 7.6], [-1.824, -2.259, 7.6], [-6.726, -11.929, 9.179], [-8.813, -6.505, 9.179], [-7.77, -9.217, 9.179], [-4.767, -6.505, 9.179], [-6.855, -1.081, 9.179], [-5.811, -3.793, 9.179], [-3.852, 1.631, 9.179], [-2.809, -1.081, 9.179], [-9.778, -8.436, 9.492], [-6.77, -5.715, 9.498], [-5.726, -8.429, 9.491], [-7.82, -3.009, 9.498], [-4.813, -0.292, 9.487], [-3.776, -3.012, 9.49], [-8.734, -11.146, 9.495], [-0.766, -0.292, 9.492], [-9.694, -9.957, 11.099], [-6.692, -7.244, 11.073], [-5.645, -9.971, 11.071], [-7.738, -4.521, 11.093], [-4.734, -1.83, 11.07], [-3.69, -4.531, 11.103], [-1.736, 0.901, 11.076], [-5.778, 0.894, 11.069], [-6.636, -11.894, 11.402], [-8.723, -6.469, 11.371], [-7.675, -9.187, 11.363], [-4.68, -6.464, 11.41], [-6.76, -1.042, 11.359], [-5.72, -3.746, 11.407], [-3.769, 1.673, 11.399], [-2.723, -1.04, 11.36], [-11.661, -10.703, 12.923], [-8.63, -8.003, 12.851], [-7.585, -10.692, 12.895], [-4.604, -8.003, 12.879], [-6.67, -2.543, 12.89], [-5.66, -5.28, 12.932], [-3.689, 0.144, 12.856], [-2.63, -2.562, 12.85], [-9.574, -9.917, 13.265], [-6.669, -7.272, 13.235], [-5.555, -9.931, 13.229], [-7.693, -4.55, 13.252], [-4.645, -1.738, 13.238], [-3.565, -4.475, 13.258], [-1.7, 0.873, 13.234], [-5.75, 0.888, 13.235], [-7.755, -6.663, 15.682], [-10.13, -5.294, 15.471], [-9.954, -8.38, 15.669], [-9.172, -11.558, 15.66], [-12.433, -6.835, 15.346], [-11.742, -10.384, 15.29], [-11.374, -13.24, 15.724], [-11.122, -16.389, 15.68], [-14.045, -11.865, 15.539], [-13.532, -14.735, 15.26], [-8.132, -3.361, 15.678], [-10.728, -2.354, 15.192], [-6.405, -5.554, 17.948], [-9.023, -4.339, 18.084], [-8.996, -7.164, 18.102], [-8.786, -10.035, 17.985], [-11.516, -5.775, 17.935], [-11.421, -8.766, 18.002], [-11.106, -11.681, 18.036], [-10.888, -14.768, 18.062], [-13.675, -10.41, 18.016], [-13.456, -13.415, 17.97], [-13.318, -16.293, 17.916], [-15.873, -15.047, 18.047], [-5.678, -4.177, 20.45], [-8.222, -2.821, 20.45], [-8.103, -5.759, 20.45], [-7.984, -8.697, 20.45], [-10.648, -4.403, 20.45], [-10.529, -7.341, 20.45], [-10.41, -10.279, 20.45], [-10.29, -13.217, 20.45], [-12.954, -8.923, 20.45], [-12.835, -11.861, 20.45], [-12.716, -14.799, 20.45], [-15.261, -13.443, 20.45], [-7.215, -7.19, 22.818], [-9.76, -5.834, 22.818], [-9.641, -8.772, 22.818], [-9.522, -11.71, 22.818], [-12.185, -7.416, 22.818], [-12.066, -10.354, 22.818], [-11.947, -13.292, 22.818], [-11.828, -16.23, 22.818], [-14.492, -11.936, 22.818], [-14.373, -14.874, 22.818], [-7.334, -4.252, 22.818], [-9.879, -2.896, 22.818]]}, "structure_relaxed_by_DFT": {"cell_angstrom": [[-5.089, 2.712, 0.0], [-6.919, -13.56, 0.0], [0.0, 0.0, 28.318]], "elements": ["C", "C", "C", "C", "C", "C", "C", "C", "Mo", "Mo", "Mo", "Mo", "Mo", "Mo", "Mo", "Mo", "C", "C", "C", "C", "C", "C", "C", "C", "Mo", "Mo", "Mo", "Mo", "Mo", "Mo", "Mo", "Mo", "C", "C", "C", "C", "C", "C", "C", "C", "Mo", "Mo", "Mo", "Mo", "Mo", "Mo", "Mo", "Mo", "C", "C", "C", "C", "C", "C", "C", "C", "Mo", "Mo", "Mo", "Mo", "Mo", "Mo", "Mo", "Mo", "C", "C", "C", "C", "C", "C", "C", "C", "Mo", "Mo", "Mo", "Mo", "Mo", "Mo", "Mo", "Mo", "Au", "Au", "Au", "Au", "Au", "Au", "Au", "Au", "Au", "Au", "Au", "Au", "Au", "Au", "Au", "Au", "Au", "Au", "Au", "Au", "Au", "Au", "Au", "Au", "Au", "Au", "Au", "Au", "Au", "Au", "Au", "Au", "Au", "Au", "Au", "Au", "Au", "Au", "Au", "Au", "Au", "Au", "Au", "Au", "Au", "Au", "Au", "Au"], "positions_angstrom": [[-11.004, -10.462, 5.5], [-8.002, -7.75, 5.5], [-6.959, -10.462, 5.5], [-3.956, -7.75, 5.5], [-6.044, -2.326, 5.5], [-5.0, -5.038, 5.5], [-3.042, 0.386, 5.5], [-1.998, -2.326, 5.5], [-8.837, -9.628, 5.746], [-5.834, -6.916, 5.746], [-9.88, -6.916, 5.746], [-6.878, -4.204, 5.746], [-3.876, -1.492, 5.746], [-2.832, -4.204, 5.746], [-7.793, -12.341, 5.746], [-4.92, 1.22, 5.746], [-9.83, -8.454, 7.317], [-6.828, -5.742, 7.317], [-5.784, -8.454, 7.317], [-7.872, -3.03, 7.317], [-4.869, -0.317, 7.317], [-3.826, -3.03, 7.317], [-8.786, -11.166, 7.317], [-0.824, -0.317, 7.317], [-10.831, -10.396, 7.6], [-7.828, -7.683, 7.6], [-6.785, -10.396, 7.6], [-8.872, -4.971, 7.6], [-5.87, -2.259, 7.6], [-4.826, -4.971, 7.6], [-2.868, 0.453, 7.6], [-1.824, -2.259, 7.6], [-6.726, -11.929, 9.179], [-8.813, -6.505, 9.179], [-7.77, -9.217, 9.179], [-4.767, -6.505, 9.179], [-6.855, -1.081, 9.179], [-5.811, -3.793, 9.179], [-3.852, 1.631, 9.179], [-2.809, -1.081, 9.179], [-9.78, -8.436, 9.492], [-6.775, -5.718, 9.494], [-5.731, -8.43, 9.489], [-7.822, -3.01, 9.496], [-4.818, -0.294, 9.486], [-3.777, -3.012, 9.491], [-8.737, -11.147, 9.493], [-0.772, -0.294, 9.49], [-9.715, -9.968, 11.09], [-6.717, -7.249, 11.07], [-5.67, -9.974, 11.068], [-7.761, -4.532, 11.094], [-4.757, -1.837, 11.065], [-3.713, -4.542, 11.094], [-1.756, 0.892, 11.081], [-5.804, 0.889, 11.065], [-6.665, -11.909, 11.381], [-8.754, -6.48, 11.36], [-7.706, -9.198, 11.349], [-4.708, -6.473, 11.39], [-6.792, -1.054, 11.345], [-5.75, -3.766, 11.384], [-3.798, 1.663, 11.381], [-2.754, -1.053, 11.351], [-11.704, -10.726, 12.893], [-8.691, -8.017, 12.813], [-7.636, -10.715, 12.853], [-4.664, -8.019, 12.862], [-6.726, -2.569, 12.85], [-5.706, -5.304, 12.897], [-3.745, 0.128, 12.834], [-2.689, -2.578, 12.81], [-9.605, -9.926, 13.242], [-6.699, -7.277, 13.204], [-5.612, -9.939, 13.201], [-7.708, -4.549, 13.233], [-4.704, -1.759, 13.206], [-3.598, -4.478, 13.242], [-1.714, 0.871, 13.22], [-5.787, 0.876, 13.209], [-7.822, -6.62, 15.594], [-10.155, -5.247, 15.374], [-9.97, -8.376, 15.603], [-9.17, -11.543, 15.62], [-12.45, -6.804, 15.327], [-11.749, -10.384, 15.239], [-11.303, -13.271, 15.572], [-11.115, -16.399, 15.628], [-14.014, -11.89, 15.516], [-13.529, -14.732, 15.239], [-8.193, -3.318, 15.616], [-10.784, -2.319, 15.174], [-6.412, -5.608, 17.876], [-9.006, -4.386, 17.987], [-8.998, -7.208, 17.999], [-8.818, -10.055, 17.916], [-11.5, -5.806, 17.849], [-11.45, -8.784, 17.906], [-11.168, -11.701, 17.918], [-10.926, -14.787, 17.947], [-13.725, -10.411, 17.93], [-13.485, -13.441, 17.884], [-13.328, -16.336, 17.793], [-15.885, -15.088, 17.952], [-5.688, -4.198, 20.285], [-8.233, -2.842, 20.285], [-8.114, -5.78, 20.285], [-7.995, -8.718, 20.285], [-10.659, -4.424, 20.285], [-10.539, -7.362, 20.285], [-10.42, -10.3, 20.285], [-10.301, -13.238, 20.285], [-12.965, -8.944, 20.285], [-12.846, -11.882, 20.285], [-12.727, -14.82, 20.285], [-15.271, -13.464, 20.285], [-7.226, -7.211, 22.652], [-9.771, -5.855, 22.652], [-9.651, -8.793, 22.652], [-9.532, -11.732, 22.652], [-12.196, -7.437, 22.652], [-12.077, -10.375, 22.652], [-11.958, -13.314, 22.652], [-11.839, -16.252, 22.652], [-14.502, -11.958, 22.652], [-14.383, -14.896, 22.652], [-7.345, -4.273, 22.652], [-9.89, -2.917, 22.652]]}, "work_of_adhesion_is_capped": "The calculated work to part is larger than the metal's own work of cohesion, so the work of adhesion is the latter. The work to part is the interface's, and a margin of under about 0.1 J/m² doesn't settle which would break first.", "notes_on_the_results": {"warnings": ["The first layer's atoms have moved sideways against one another by 0.7 Å in rms, so that layer has turned or rearranged under the rest of the film, and the results are for that structure. In PET-MAD this placing takes 1.92 J/m² to part, against a median of 1.87 for all 16."]}, "run_times": ["search of a film's placings with PET-MAD (128 atoms): 93 s on 16 vCPUs (AMD EPYC).", "r²SCAN+rVV10 relaxation of a slab, 5 runs (48 to 128 atoms): 56 to 938 s each on 16 vCPUs (AMD EPYC, Intel Xeon)."]}